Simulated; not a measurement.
{"material": "amorphous SiO₂/largely crystalline HfO₂ with an oxide layer of 75% Ac and 25% Eu", "family": "dipole layers between amorphous silica and largely crystalline hafnia", "design": {"dopant": "Eu", "codopant": "Ac", "share": 75}, "added_cations_1e14_per_cm2": {"Ac": 5.44, "Eu": 1.81}, "method": "Learned potentials made this structure. NEP89 quenched the two films, and PET-MAD relaxed them, and then, with every mass set to 25 u, melted the middle of the stack at 5000 K, held it at 3200 K for 4.5 ps, cooled it to 1400 K in 9 ps and then to 100 K, and relaxed it. r²SCAN in VASP at 420 eV (PAW, Γ point, dipole correction) then relaxed it for up to 12 steps, towards 0.12 eV/Å. Atoms tagged 0 stayed where the potentials put them, and those tagged 2 moved as one body. A threshold shift is the vacuum step of a blank, which is the same stack with a layer of HfO₂, less this stack's. The learned potential is poor for open 4f shells, so it melted Y in place of Eu, and only the DFT relaxation tells the two apart. There Eu is trivalent, with its 4f electrons held in the core, so their levels are left out of the gap. Our DFT code has no PAW file of Eu, Gd or Yb with 4f in the core, so VASP calculated these cells. The undoped ones are our DFT code's.", "check_against_measurements": {"summary": "This method missed its check against measured shifts twice. At first, against the stack with no layer, only three of La, Al, Y, Mg and Sc had the right sign, where four were asked. The blank was brought in after that, and Ti, Ta, Sr and three lanthanides were tried, the last with Y standing in for them in the melt. Differences between layers were then 0.32 V off (root mean square), where 0.25 was allowed and predicting no change gives 0.44. Against the blank, ten of the 11 shifts were too negative, and two of the three measured as positive weren't reproduced. The most negative shift was about twice the largest reported for it, and for the four new elements with negative measured shifts, differences were no better than predicting none. So the check supports a large change's direction, and not its size. Most measured doses are unknown, and two values are inferred from abstracts. The other elements, and the gap, thickness and energy, are unchecked.", "properties": {"threshold shift": {"bar": "missed, with differences between layers 0.32 V off, where 0.25 was allowed and predicting no change gives 0.44, and two of three measured positive shifts not reproduced", "least_change_taken_as_resolved": "0.75 V"}}}, "limits": "There is no silicon channel, gate metal or fixed charge, and the layer was put at the interface by hand. The potentials have no explicit long-range electrostatics. PET-MAD's energies favour large dipoles more than r²SCAN's do, so it probably exaggerates differences between layers. The slab's free faces can set its gap. The melt's height is fixed by an assumed volume for each oxide, which the added thickness mostly repeats.", "zero_of_the_shifts": "The blank only adds HfO₂ to HfO₂, which should shift nothing, yet its vacuum step lies 0.26 ± 0.05 V from that of the stack with no layer, for an unknown cause. So the zero of these shifts is unsure by about that much, and those from the blank were mostly more negative than the measured ones.", "cells": 127, "threshold_shift_V": {"mean": -0.591, "standard_error": 0.068}, "added_thickness_angstrom": {"mean": 3.179, "standard_error": 0.021}, "slab_gap_r2SCAN_plus_HSE06_opening_eV": {"mean": 4.951, "standard_error": 0.061}, "energy_per_cation_from_crystalline_oxide_eV": {"mean": -0.551, "standard_error": 0.03}, "single_cells_shifts_V": [-1.46, -0.63, 0.36, -0.77, -1.36, 0.18, -0.84, -0.41, -1.62, -1.24, -0.14, -0.97, -0.26, -0.27, 1.02, -0.45, -1.02, -0.73, 0.01, 0.55, -1.46, -0.65, 0.59, -0.25, -0.03, 0.3, -1.12, -0.23, -0.5, -0.42, -1.49, -1.46, -0.85, -1.39, -0.59, -0.89, -0.11, -0.23, -1.0, -1.59, -1.35, -0.74, -1.04, -0.57, -1.17, -0.29, 0.17, -0.49, -0.98, -0.41, -0.59, -0.35, 0.16, 0.13, 0.11, -0.38, -1.6, 0.17, -1.77, -1.88, -1.21, -1.76, -0.42, -1.02, -0.49, -1.8, -1.17, -1.23, -1.97, -1.05, -0.98, -0.02, 0.1, -0.4, -0.31, -2.06, 0.42, -1.06, -2.33, -1.5, -1.04, 1.72, 0.13, -1.45, -1.57, -0.69, -0.77, 0.64, -2.06, 0.17, -0.78, -0.41, -0.03, -2.22, 0.42, -0.72, -0.52, -0.54, -1.2, -1.04, -1.79, 0.84, -1.06, 0.64, -0.31, -0.62, -0.89, -0.45, -0.17, -0.69, -0.49, 0.35, -0.65, 0.41, 0.85, -1.18, -0.49, -0.49, -0.32, -0.8, -0.37, 0.49, -0.25, 0.86, 0.1, 1.01, -1.07], "report": "Means over 127 cells, each ± its standard error. Learned potentials melted, quenched and relaxed them, and r²SCAN relaxed their middles further.\nLeft out: 1 because the gap was under 0.2 eV.\nThreshold shift from the blank: −0.59 ± 0.07 V. Single cells scatter by 0.76 V, with quartiles of −1.06, −0.57 and −0.13 V.\nThat is a dipole of −0.22 ± 0.02 D for each added cation, counted positive where the hafnia's side is positive.\nFrom the stack with no layer, the shift would be −0.33 ± 0.08 V. The check against measurements didn't settle which zero is better.\nFormal ionic charges on the same atoms, with no electronic screening, would give +0.40 ± 0.32 V from the blank.\nNo measured shift was compared for Ac.\nNo measured shift was compared for Eu.\nAc: effective coordination number 5.7, with Ac–O bonds of 2.54 Å. Of its oxygens, 45% also bind Si and 57% Hf. Its depths have a standard deviation of 2.2 Å.\nEu: effective coordination number 5.3, with Eu–O bonds of 2.30 Å. Of its oxygens, 46% also bind Si and 51% Hf. Its depths have a standard deviation of 2.1 Å.\nAgainst the stack with no layer, Si–O–Si bridges change by −2.4 ± 0.2 a cell, and oxygens on just one Si by +4.8 ± 0.4. Against the blank, whose HfO₂ itself opens about two bridges, they change by −0.3 ± 0.2 and +0.7 ± 0.4.\nThickness added to the stack with no layer: +3.18 ± 0.02 Å. The melt was held 3.25 Å taller, by an assumed 44.8 Å³ for each added cation with its oxygen, so this thickness mostly repeats an input.\nGap of the whole slab: 4.95 ± 0.06 eV, against 5.09 in the blank. It is r²SCAN's mean of 3.87 eV, plus the 1.08 eV that HSE06 adds in 4 of the cells.\nIn r²SCAN the highest filled state lies 91% on O, with 16% in the two unmelted outer layers. In r²SCAN the lowest empty state lies 59% on Hf, 25% on O, 7% on Si, 6% on Ac, with 61% in the two unmelted outer layers. A state's shares are of its weight inside VASP's PAW spheres, and another division would give other shares.\nEnergy to take in a cation from Ac₂O₃ (space group 164, relaxed in r²SCAN in VASP) and Eu₂O₃ (space group 206, relaxed in r²SCAN in VASP): −0.55 ± 0.03 eV. It includes what the fast quench leaves in the glass.\nThe learned potential is poor for open 4f shells, so it melted Y in place of Eu, and only the DFT relaxation tells the two apart. The undoped ones are our DFT code's.\nr²SCAN's root mean square force on the melted atoms was 0.46 eV/Å before it relaxed them. The largest force left in a cell has a median of 0.16 eV/Å, and is at most 6.72.", "run_times": ["melt and quench of 2 cells with the learned potential PET-MAD, 64 runs (164 atoms): 3,180 to 7,196 s each on 4 vCPUs (AMD EPYC).", "r²SCAN relaxation in VASP, 128 runs (164 atoms): 1,221 to 12,076 s each on 16 vCPUs (AMD EPYC, Intel Xeon).", "HSE06 single point in VASP, 4 runs (164 atoms): 1,514 to 2,201 s each on 16 vCPUs (AMD EPYC)."]}